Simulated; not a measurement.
{"formula": "Ba2PdPt2", "space_group": "C2/c", "property": "orbital make-up of the electronic states", "method": {"name": "r²SCAN, with Löwdin's projections of the states", "program": "our DFT code", "known_error": "In our tests on 61 crystals, our DFT code and VASP agreed within 0.05 eV on a centre and 1 point on a share nine times in ten, but another choice of orbitals often changes a share by 10 to 60% of itself, and typically moves a centre by 0.1 eV, or by 0.3 for an early metal's d and 0.7 for a metal's p."}, "notes": ["Our DFT code projects the states on free atoms' orbitals, made orthogonal by Löwdin's method, and our own script averages over energy, so counts and shares are approximate.", "A shell's centre is the mean energy of the middle 80% of its filled states, over all its element's atoms, and its marks are the means around their 10% and 90% points. Its count includes its share of the bonds, so a formally empty shell has one too.", "Energies are from the Fermi level, and states are counted down to −12 eV, or −17 for Ba 5p. A shell may have gaps between its marks, so its centre is a mean and needn't be a level. Weight in a distant band can pull a mark far out, and the centre too.", "Densities of states are of both spins, and are converged to about 5%, except beside narrow peaks and in dips. Those at the Fermi level are averaged over about 0.1 eV, so beside a steep edge they take in its tail.", "The rest of the states lies in shells that aren't named, such as most elements' outer s, or in no orbital, as between the atoms. Most metals' empty p shells aren't projected on, so their neighbours' counts and shares take in part of that weight.", "The empty d shell of Ba is projected on for the shares, and not for the counts.", "The d shell of Ba is wide enough to take in part of the neighbours' states, so its weight at the Fermi level can be too high.", "These states are calculated without spin–orbit coupling, which would split Ba 5p and Pt 5d."], "values": {"filled_shells": {"Ba 5p": {"electrons_per_atom": 6.0, "centre_eV": -13.53, "lower_mark_eV": -14.0, "upper_mark_eV": -12.8}, "Pd 4d": {"electrons_per_atom": 9.5, "centre_eV": -2.31, "lower_mark_eV": -3.8, "upper_mark_eV": -1.0}, "Pt 5d": {"electrons_per_atom": 9.3, "centre_eV": -2.62, "lower_mark_eV": -3.9, "upper_mark_eV": -1.1}}, "states_at_the_fermi_level_per_eV_per_atom": 0.27, "mean_states_per_eV_per_atom_in_ranges_from_the_fermi_level": {"−1.5 to 0 eV": 0.89, "−0.3 to 0 eV": 0.34, "0 to 0.3 eV": 0.25, "0 to 1.5 eV": 0.45}, "shares_at_the_fermi_level_percent": {"Ba 5d": 31, "Pt 5d": 27, "Pd 4d": 14, "the rest": 28}, "states_at_the_fermi_level_per_eV_per_atom_of_its_element": {"Ba 5d": 0.21, "Pd 4d": 0.19, "Pt 5d": 0.19}}, "structure": {"cell": {"a": 9.673, "b": 5.996, "c": 8.919, "beta": 102.32}, "sites": [["Ba", "8f", 0.1524, 0.1331, 0.1554], ["Pd", "4e", 0, 0.6243, 0.25], ["Pt", "8f", 0.129, 0.368, 0.5063]], "relaxed_in": "r²SCAN", "starting_structure": "a calculated one from the Alexandria database"}, "ground_state": {"method": "r²SCAN", "program": "our DFT code", "energy_above_hull_meV_per_atom": 74, "magnetic_order": "none"}, "notes_on_the_results": {"notes": ["Within 1.5 eV of the Fermi level the density of states, per eV and atom and averaged over about 0.1 eV, is highest (1.76) at the lower end of that range. Within 1.5 eV of the Fermi level it is lowest (0.23) at +0.10 eV."]}, "run_times": {"this_property": ["Our DFT code, r²SCAN single point with density of states, 2 runs (10 atoms, 196 k-points, 1,352-point k-mesh for the density of states): 69 to 82 s each on 16 vCPUs (Intel Xeon).", "Of these, the runs added for the analysis of the shells (methods run: r²SCAN) used 18 vCPU-minutes.", "Of these, the runs added for the analysis of the Fermi level (methods run: r²SCAN) used 22 vCPU-minutes.", "A calculation may also rest on runs that weren't added for it."]}}